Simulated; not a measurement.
{"formula": "FeUI6", "space_group": "C2/m", "property": "Bader charges", "method": {"name": "r²SCAN+U+rVV10 (U = 2.5 eV on Fe), with Bader's analysis of the density", "program": "our DFT code", "known_error": "In our tests on over 100 crystals, our DFT code's and VASP's mean charges of an element differed by 0.01 e in the median, and by about 0.3 e at most, in perchlorates, where our DFT code's match a calculation with all the electrons."}, "notes": ["A Bader charge is not an oxidation state: in a salt it's usually smaller, and in an alloy it also counts how the atoms share the space.", "Our own script averages the atoms' charges, and gives any maximum of the density on a bond between two like atoms of a non-metal or metalloid to those atoms.", "The values leave out spin–orbit coupling.", "The remaining notes are on the crystal's structure and ground state.", "A partly filled 5f shell has several states in r²SCAN, and a calculation can end in one that is up to 0.1 eV per atom above the lowest, with another gap and another ranking of the magnetic orders.", "The ground state's moments on uranium are the spins alone, without the orbital moments that spin–orbit coupling brings. The real moments on uranium, and their order, may be quite different, or they may vanish.", "r²SCAN puts the filled 5f levels of uranium too high and the empty ones too low, so the real gap may be much wider than r²SCAN's, as it was by 1.5 to 2 eV in our tests of three dioxides.", "r²SCAN+U+rVV10 can choose the wrong magnetic order, or give one to a crystal that really has none."], "values": {"mean_charges_e": {"Fe": 1.03, "U": 1.95, "I": -0.5}, "mean_basin_volumes_Å3": {"Fe": 13.2, "U": 21.4, "I": 47.1}}, "structure": {"cell": {"a": 7.294, "b": 12.597, "c": 6.945, "beta": 90.41}, "sites": [["Fe", "2a", 0, 0, 0], ["U", "2c", 0, 0, 0.5], ["I", "4i", 0.3247, 0, 0.7647], ["I", "8j", 0.164, 0.1615, 0.2338]], "relaxed_in": "r²SCAN+U+rVV10 (U = 2.5 eV on Fe)", "starting_structure": "a calculated one from the Alexandria database"}, "ground_state": {"method": "r²SCAN+U+rVV10", "program": "our DFT code", "energy_above_hull_meV_per_atom": 0, "magnetic_order": "antiferromagnetic"}, "notes_on_the_results": {"notes": ["The remaining notes are on the crystal's structure and ground state.", "The crystal's structure is within 0.1 Å of space group P-31m."]}, "run_times": {"this_property": ["Our DFT code, r²SCAN+U+rVV10 single point with Bader charges (16 atoms, 64 k-points, spin-polarised): 21 min on 16 vCPUs (Intel Xeon)."]}}